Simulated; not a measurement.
{"formula": "Rb3Pd2Br7", "space_group": "I4/mmm", "property": "effective masses", "method": {"name": "r²SCAN+rVV10 without spin–orbit coupling or phonons, as the bare bands' conductivity masses, averaged over each edge's carriers at 300 K", "program": "The DFT code and BoltzTraP2 26.3.1", "known_error": "We have no test on magnets, whose masses depend strongly on the functional."}, "notes": ["A carrier's mass is the harmonic mean over directions.", "The distance to the next band is the least at one k-point, among the states within 0.1 eV of the edge.", "The moments are held in their order, which a real crystal may have lost at 300 K. Another order, even of nearly the same energy, can halve or double a heavy mass.", "The remaining notes are on the crystal's structure and ground state.", "Without a U, the gap in r²SCAN+rVV10 of a compound with moments on an open d shell can be several times too narrow.", "r²SCAN+rVV10 can choose the wrong magnetic order, or give one to a crystal that really has none."], "caution": "Some of these results are doubtful; see the notes after them.", "structure": {"cell": {"a": 5.208, "c": 26.955}, "sites": [["Rb", "2a", 0, 0, 0], ["Rb", "4e", 0, 0, 0.1804], ["Pd", "4e", 0, 0, 0.4035], ["Br", "2b", 0, 0, 0.5], ["Br", "4e", 0, 0, 0.3063], ["Br", "8g", 0, 0.5, 0.0941]], "relaxed_in": "r²SCAN+rVV10", "starting_structure": "a calculated one from the Alexandria database"}, "values": {"electron_mass_mₑ": 1.2, "electron_masses_by_direction_mₑ": {"in the ab plane": 0.79, "along c": 16}, "electron_density_of_states_mass_mₑ": 1.7, "effective_density_of_conduction_states_at_300_K_per_cm3": 5.7e+19, "distance_to_the_next_conduction_band_of_its_spin_eV": 1.13, "hole_mass_mₑ": 0.22, "hole_masses_by_direction_mₑ": {"in the ab plane": 0.14, "along c": 29}, "hole_density_of_states_mass_mₑ": 1.4, "effective_density_of_valence_states_at_300_K_per_cm3": 4.2e+19, "distance_to_the_next_valence_band_of_its_spin_eV": 0.0}, "ground_state": {"method": "r²SCAN+rVV10", "program": "dft", "energy_above_hull_meV_per_atom": 0, "magnetic_order": "antiferromagnetic"}, "notes_on_the_results": {"notes": ["The gap of these bands, 0.22 eV, is well under HSE06's, 1.14, so a light band's mass is probably too light.", "The magnetic cell is twice as large as the crystal's primitive cell. That folds the bands, so the next band can be the same one, brought from another wavevector."]}, "run_times": {"this_property": ["r²SCAN+rVV10 single point with band energies, 7 runs (24 atoms, 75 k-points, spin-polarised): from 26 s (bands at 2 k-points) to 3.6 min (bands at 320 k-points) on 16 vCPUs (Intel Xeon), summing to 13 min.", "BoltzTraP2, band interpolation and Boltzmann transport (24 atoms, 12 bands, 626 irreducible k-points): 7 s on 4 vCPUs (Intel Xeon).", "Together these used 3.4 vCPU-hours."]}}